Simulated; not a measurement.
{"formula": "BaGaSnH", "space_group": "P3m1", "property": "Seebeck coefficient against doping and temperature", "of": {"carriers": "electrons"}, "method": {"name": "Boltzmann equation at a constant relaxation time, on HSE06's bands with spin–orbit coupling, as our own script fitted them to its levels and r²SCAN's", "program": "The DFT code and BoltzTraP2 26.3.1", "known_error": "In our tests on 16 doped crystals with gaps under 1 eV in r²SCAN, it missed 66 measured coefficients by 20 μV/K in the median, and nine in ten by under 70."}, "notes": ["BoltzTraP2 interpolated the bands from 319 k-points that symmetry leaves distinct, and misses further points near the edges by about 4 meV.", "Each mass is that of one parabolic band with as many electrons and the same conductivity or Seebeck coefficient. Those are of the electrons alone, and count the undoped crystal's own among them.", "The values without an axis are for grains of all orientations side by side.", "While one sign of carrier conducts, the coefficient depends on how the relaxation time changes with energy, and not on its length. The second set of values has scattering in proportion to the density of states, which in doped crystals missed measurements by more, nearly always falling short, and sometimes had the wrong sign.", "The highest power factor is sought among the dopings of 10¹⁷ to 10²¹ per cm³ that give the coefficient the carriers' own sign, and leave the Fermi level within 0.5 eV of the gap.", "Doping only moves the Fermi level in the static crystal's bands, which is crude at 10²¹ per cm³. Phonon drag and polarons are left out, and whether the crystal can be so doped or so heated isn't calculated.", "The remaining notes are on the crystal's structure and ground state.", "With spin–orbit coupling a gap in r²SCAN is usually too narrow, so it needn't be nearer the real one than the gap without."], "caution": "Some of these results are doubtful; see the notes after them.", "values": {"net_doping_per_cm3": [1e+18, 1e+19, 1e+20, 1e+21], "seebeck_coefficient_microvolt_per_K": {"300 K": [-358, -231, -118, -33], "600 K": [-555, -364, -194, -68], "900 K": [-499, -434, -249, -99]}, "seebeck_coefficient_with_scattering_by_density_of_states_microvolt_per_K": {"300 K": [-179, -21, -19, -1], "600 K": [-345, -157, -42, -16], "900 K": [-213, -246, -95, -34]}, "seebeck_coefficient_by_axis_microvolt_per_K": {"a": {"300 K": [-354, -228, -117, -31], "600 K": [-552, -362, -193, -62], "900 K": [-491, -429, -244, -91]}, "c": {"300 K": [-410, -267, -125, -53], "600 K": [-581, -388, -210, -106], "900 K": [-572, -468, -282, -145]}}, "conductivity_over_relaxation_time_1e18_per_ohm_m_s": {"300 K": [0.21, 1.6, 12, 93], "600 K": [0.13, 1.3, 11, 90], "900 K": [0.14, 1.1, 10, 85]}, "conductivity_over_relaxation_time_by_axis_1e18_per_ohm_m_s": {"a": {"300 K": [0.29, 2.2, 16, 120], "600 K": [0.18, 1.7, 15, 120], "900 K": [0.18, 1.5, 14, 110]}, "c": {"300 K": [0.045, 0.4, 3.6, 34], "600 K": [0.037, 0.36, 3.5, 36], "900 K": [0.043, 0.36, 3.6, 38]}}, "undoped_seebeck_coefficient_microvolt_per_K": {"600 K": -18, "900 K": -77}, "undoped_seebeck_coefficient_with_scattering_by_density_of_states_microvolt_per_K": {"600 K": 211, "900 K": 178}, "undoped_seebeck_coefficient_by_axis_microvolt_per_K": {"a": {"600 K": -2, "900 K": -62}, "c": {"600 K": -217, "900 K": -234}}, "undoped_conductivity_over_relaxation_time_1e18_per_ohm_m_s": {"600 K": 0.0039, "900 K": 0.081}, "undoped_conductivity_over_relaxation_time_by_axis_1e18_per_ohm_m_s": {"a": {"600 K": 0.0055, "900 K": 0.11}, "c": {"600 K": 0.00088, "900 K": 0.021}}, "undoped_carriers_of_each_sign_per_cm3": {"600 K": 1.4e+16, "900 K": 3.6e+17}, "fermi_level_above_the_conduction_band_bottom_eV": {"300 K": [-0.01, 0.05, 0.14, 0.39], "600 K": [-0.15, -0.03, 0.11, 0.37], "900 K": [-0.3, -0.13, 0.06, 0.35]}, "conductivity_mass_in_electron_masses": {"300 K": [0.13, 0.17, 0.24, 0.3], "600 K": [0.22, 0.22, 0.25, 0.31], "900 K": [0.25, 0.26, 0.27, 0.33]}, "seebeck_mass_in_electron_masses": {"300 K": [0.35, 0.58, 0.95, 1.1], "600 K": [0.81, 0.85, 0.99, 1.2], "900 K": [0.98, 0.98, 1.0, 1.2]}, "highest_power_factor_over_relaxation_time_1e10_W_per_m_K2_s": {"300 K": 17, "600 K": 49, "900 K": 88}, "doping_at_that_power_factor_per_cm3": {"300 K": 1e+20, "600 K": 3e+20, "900 K": 5e+20}, "seebeck_coefficient_at_that_power_factor_microvolt_per_K": {"300 K": -112, "600 K": -128, "900 K": -134}, "gap_of_these_bands_eV": 0.69}, "structure": {"cell": {"a": 4.561, "c": 5.387}, "sites": [["Ba", "1a", 0, 0, 0], ["Ga", "1b", "1/3", "2/3", 0.4172], ["Sn", "1c", "2/3", "1/3", 0.5419], ["H", "1b", "1/3", "2/3", 0.0985]], "relaxed_in": "r²SCAN", "starting_structure": "a calculated one from the Materials Project"}, "ground_state": {"method": "r²SCAN", "program": "dft", "energy_above_hull_meV_per_atom": 0, "magnetic_order": "none"}, "notes_on_the_results": {"notes": ["The bands are r²SCAN's, corrected by a fit to HSE06's own levels at 65 k-points. Near the edges the fit misses a point that is left out of it by about 3 meV, on average.", "The bands have a gap of 0.69 eV, against a gap of 0.42 eV in r²SCAN with spin–orbit coupling.", "Within 0.3 eV of their bottom, the conduction bands have minima at A (one valley), at M (3 valleys, 0.08 eV higher) and at Γ (one valley, 0.18 eV higher). Valleys with a barrier of under 15 meV between them count as one.", "The undoped crystal's own electrons and holes change the coefficient by 10 μV/K or more up to 10¹⁸ per cm³ at 900 K, and the second set's often at heavier doping and lower temperature too. Those values hang on the gap, and on giving electrons and holes the same relaxation time.", "The undoped values hang on the gap, and the coefficient above all on the assumption that electrons and holes have the same relaxation time. At 600 and 900 K the two sets disagree even in its sign, so the bands alone don't settle it. At 600 K they hold only for a perfect crystal, since a real one's defects can outnumber so few carriers. At 300 K the gap is too wide for the sums to give them.", "The remaining notes are on the crystal's structure and ground state.", "At its size, the gap in r²SCAN is typically 20 to 40% too narrow, by our tests, and can be under half the real one."]}, "run_times": {"this_property": ["r²SCAN+SOC single point with band energies, 5 runs (4 atoms, 243 k-points): from 11 s (bands at 17 k-points) to 20 s (bands at 55 k-points) on 4 vCPUs (AMD EPYC), summing to 82 s.", "r²SCAN+SOC single point with band energies, 2 runs (4 atoms, 243 k-points): 11 s (bands at 85 k-points) and 13 s (bands at 105 k-points) on 16 vCPUs (AMD EPYC).", "Gaussian-process model of a hybrid's correction to the bands, 3 runs: 1 to 2 s each on 4 vCPUs, summing to 4 s.", "HSE06+SOC single point with band energies, 2 runs (4 atoms, 100 k-points, light settings): 73 s (bands at 28 k-points) and 73 s (bands at 20 k-points) on 16 vCPUs (AMD EPYC).", "BoltzTraP2, band interpolation and Boltzmann transport (4 atoms, 12 bands, 319 irreducible k-points): 34 s on 4 vCPUs (AMD EPYC).", "BoltzTraP2, band interpolation and search for valleys (4 atoms, 12 bands, 319 irreducible k-points): 23 s on 4 vCPUs (AMD EPYC).", "Together these used 55 vCPU-minutes."]}}